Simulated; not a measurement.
{"material": "amorphous La₀.₈Ga₀.₂O₁.₅ on GaN", "family": "amorphous insulators on GaN and silicon carbide", "design": {"channel": "GaN", "host": "La", "guest": "Ga", "share": 0.2, "nitrogen": 0}, "what": "one periodic stack of amorphous La₀.₈Ga₀.₂O₁.₅ and GaN(0001), with two interfaces", "formula": "Ga128La32H18N120O69", "method": "Quenched from the melt with the learned potential PET-MAD, and partly relaxed in r²SCAN with the channel's inner planes held. The barriers use this stack's line-up, HSE06 edges for the channel, and dielectric-dependent PBE0 edges for the vibrating glass. The channel is two mirrored halves, whose backs are capped with hydrogen and face each other across a gap.", "check_against_measurements": {"summary": "Barriers for holes were compared with 18 photoemission values from three groups, mostly of simple oxides on GaN. A change of insulator within one group's values was 0.63 eV off, against 1.03 eV for predicting no change, but among the metal oxides alone it was hardly better than predicting no change. Barriers for electrons failed the same check (1.6 eV off, no better than no change), and oxynitrides, the interface's own dipole and the other properties are unchecked.", "properties": {"barrier for holes": {"bar": "missed, with an error in a change of 0.63 eV, where 0.5 was allowed and predicting no change gives 1.03", "least_change_taken_as_resolved": "0.65 eV"}}, "failed": {"barrier for electrons": "an error in a change of 1.63 eV, against a bar of 0.50 and 1.60 for predicting no change"}}, "known_limit": "Against 12 measured cases on GaN and SiC, ten of this method's conduction edges were within about 0.8 eV, as often high as low. MgO's was about 3 eV too low, and that of an oxide of Al and Ti 1.5 eV too high. So a change in the barrier for electrons between insulators was no better than predicting none.", "caveats": ["By our own rule, a cell is partly crystallised if its cations' strongest Bragg peak is over half a perfect crystal's. Glassy ones have 0.15 to 0.4 of it, and some lie between.", "The hybrid's gaps of these glasses can miss those of real films by about 2 eV either way. Silica's is 9.9 eV against a measured 8.9 (Afanas'ev and Stesmans, 2000), and MgO's barriers on GaN are 2.3 eV for holes and 0.1 for electrons, against a measured 1.2 and 2.8 (Supardan and colleagues, 2019)."], "against_photoemission": "This very pair wasn't compared. In the check's La₂O₃ on GaN, the barrier for holes is 0.97 eV below one group's measured value. This design may miss by another amount.", "quench_ps": 13.8, "partly_crystallised": false, "strongest_bragg_peak_of_the_cations": 0.264, "barriers_ev": {"electrons": 1.511, "holes": 0.505}, "r2scan_gap_at_one_k_point_ev": 2.316, "largest_force_left_ev_angstrom": 0.211, "structure_from_learned_potential": {"lattice_angstrom": [[9.567, 5.524, 0.0], [-9.567, 5.524, 0.0], [0.0, 0.0, 47.205]], "sites_fractional": [["Ga", 0.0043, 0.503, 0.5947], ["Ga", 0.1723, 0.8293, 0.5938], ["Ga", 0.0025, 0.9987, 0.5929], ["Ga", 0.1687, 0.3381, 0.5792], ["Ga", 0.3391, 0.668, 0.5948], ["Ga", 0.3363, 0.1648, 0.5916], ["Ga", 0.5033, 0.494, 0.5944], ["Ga", 0.6639, 0.8321, 0.5928], ["Ga", 0.5056, 0.0085, 0.6007], ["Ga", 0.68, 0.3424, 0.5973], ["Ga", 0.8373, 0.674, 0.5957], ["Ga", 0.8409, 0.1657, 0.5955], ["N", 0.1725, 0.6633, 0.5802], ["N", 0.3387, 0.9987, 0.5812], ["N", 0.1681, 0.1681, 0.5786], ["N", 0.341, 0.5028, 0.5796], ["N", 0.4994, 0.8399, 0.5818], ["N", 0.5077, 0.3321, 0.581], ["N", 0.6655, 0.6644, 0.5808], ["N", 0.8343, 0.9973, 0.5806], ["N", 0.6743, 0.1709, 0.5835], ["N", 0.84, 0.5079, 0.5814], ["N", 0.0071, 0.8353, 0.5805], ["N", 0.9989, 0.3345, 0.579], ["Ga", 0.1672, 0.666, 0.5393], ["Ga", 0.335, 0.9985, 0.5398], ["Ga", 0.1666, 0.1622, 0.5371], ["Ga", 0.3397, 0.506, 0.5376], ["Ga", 0.4998, 0.836, 0.5402], ["Ga", 0.5023, 0.3338, 0.5396], ["Ga", 0.6675, 0.6668, 0.5395], ["Ga", 0.8332, 0.9999, 0.5393], ["Ga", 0.666, 0.1666, 0.5412], ["Ga", 0.8333, 0.501, 0.5401], ["Ga", 0.0006, 0.8324, 0.5394], ["Ga", 0.9942, 0.3332, 0.5375], ["N", 0.0, 0.5, 0.5258], ["N", 0.1667, 0.8333, 0.5258], ["N", 0.0, 0.0, 0.5258], ["N", 0.1667, 0.3333, 0.5258], ["N", 0.3333, 0.6667, 0.5258], ["N", 0.3333, 0.1667, 0.5258], ["N", 0.5, 0.5, 0.5258], ["N", 0.6667, 0.8333, 0.5258], ["N", 0.5, 0.0, 0.5258], ["N", 0.6667, 0.3333, 0.5258], ["N", 0.8333, 0.6667, 0.5258], ["N", 0.8333, 0.1667, 0.5258], ["Ga", 0.0, 0.5, 0.4843], ["Ga", 0.1667, 0.8333, 0.4843], ["Ga", 0.0, 0.0, 0.4843], ["Ga", 0.1667, 0.3333, 0.4843], ["Ga", 0.3333, 0.6667, 0.4843], ["Ga", 0.3333, 0.1667, 0.4843], ["Ga", 0.5, 0.5, 0.4843], ["Ga", 0.6667, 0.8333, 0.4843], ["Ga", 0.5, 0.0, 0.4843], ["Ga", 0.6667, 0.3333, 0.4843], ["Ga", 0.8333, 0.6667, 0.4843], ["Ga", 0.8333, 0.1667, 0.4843], ["N", 0.1667, 0.6667, 0.4708], ["N", 0.3333, 1.0, 0.4708], ["N", 0.1667, 0.1667, 0.4708], ["N", 0.3333, 0.5, 0.4708], ["N", 0.5, 0.8333, 0.4708], ["N", 0.5, 0.3333, 0.4708], ["N", 0.6667, 0.6667, 0.4708], ["N", 0.8333, 1.0, 0.4708], ["N", 0.6667, 0.1667, 0.4708], ["N", 0.8333, 0.5, 0.4708], ["N", 0.0, 0.8333, 0.4708], ["N", 1.0, 0.3333, 0.4708], ["Ga", 0.1667, 0.6667, 0.4293], ["Ga", 0.3333, 1.0, 0.4293], ["Ga", 0.1667, 0.1667, 0.4293], ["Ga", 0.3333, 0.5, 0.4293], ["Ga", 0.5, 0.8333, 0.4293], ["Ga", 0.5, 0.3333, 0.4293], ["Ga", 0.6667, 0.6667, 0.4293], ["Ga", 0.8333, 1.0, 0.4293], ["Ga", 0.6667, 0.1667, 0.4293], ["Ga", 0.8333, 0.5, 0.4293], ["Ga", 0.0, 0.8333, 0.4293], ["Ga", 1.0, 0.3333, 0.4293], ["N", 0.0, 0.5, 0.4158], ["N", 0.1667, 0.8333, 0.4158], ["N", 0.0, 0.0, 0.4158], ["N", 0.1667, 0.3333, 0.4158], ["N", 0.3333, 0.6667, 0.4158], ["N", 0.3333, 0.1667, 0.4158], ["N", 0.5, 0.5, 0.4158], ["N", 0.6667, 0.8333, 0.4158], ["N", 0.5, 0.0, 0.4158], ["N", 0.6667, 0.3333, 0.4158], ["N", 0.8333, 0.6667, 0.4158], ["N", 0.8333, 0.1667, 0.4158], ["Ga", 0.0, 0.5, 0.3743], ["Ga", 0.1667, 0.8333, 0.3743], ["Ga", 0.0, 0.0, 0.3743], ["Ga", 0.1667, 0.3333, 0.3743], ["Ga", 0.3333, 0.6667, 0.3743], ["Ga", 0.3333, 0.1667, 0.3743], ["Ga", 0.5, 0.5, 0.3743], ["Ga", 0.6667, 0.8333, 0.3743], ["Ga", 0.5, 0.0, 0.3743], ["Ga", 0.6667, 0.3333, 0.3743], ["Ga", 0.8333, 0.6667, 0.3743], ["Ga", 0.8333, 0.1667, 0.3743], ["N", 0.1667, 0.6667, 0.3607], ["N", 0.3333, 1.0, 0.3607], ["N", 0.1667, 0.1667, 0.3607], ["N", 0.3333, 0.5, 0.3607], ["N", 0.5, 0.8333, 0.3607], ["N", 0.5, 0.3333, 0.3607], ["N", 0.6667, 0.6667, 0.3607], ["N", 0.8333, 1.0, 0.3607], ["N", 0.6667, 0.1667, 0.3607], ["N", 0.8333, 0.5, 0.3607], ["N", 0.0, 0.8333, 0.3607], ["N", 1.0, 0.3333, 0.3607], ["H", 0.3333, 1.0, 0.3391], ["H", 0.1667, 0.1667, 0.3391], ["H", 0.3333, 0.5, 0.3391], ["H", 0.5, 0.8333, 0.3391], ["H", 0.6667, 0.6667, 0.3391], ["H", 0.6667, 0.1667, 0.3391], ["H", 0.8333, 0.5, 0.3391], ["H", 0.0, 0.8333, 0.3391], ["H", 1.0, 0.3333, 0.3391], ["Ga", 0.0015, 0.497, 0.9967], ["Ga", 0.1588, 0.823, 0.0006], ["Ga", 0.9922, 0.9858, 0.0022], ["Ga", 0.1596, 0.3179, 0.9977], ["Ga", 0.3306, 0.666, 0.9997], ["Ga", 0.331, 0.1618, 0.9975], ["Ga", 0.4979, 0.5039, 0.998], ["Ga", 0.6643, 0.8499, 0.0012], ["Ga", 0.4985, 0.9957, 0.0081], ["Ga", 0.6698, 0.3293, 0.9977], ["Ga", 0.8297, 0.661, 0.9998], ["Ga", 0.8331, 0.1624, 0.0086], ["N", 0.1633, 0.6598, 0.0138], ["N", 0.3305, 0.9963, 0.0127], ["N", 0.1638, 0.1562, 0.013], ["N", 0.3254, 0.4927, 0.0118], ["N", 0.4935, 0.8283, 0.0162], ["N", 0.5005, 0.3326, 0.0109], ["N", 0.6647, 0.6743, 0.0119], ["N", 0.8352, 0.9993, 0.0167], ["N", 0.6654, 0.1637, 0.0149], ["N", 0.8329, 0.4937, 0.0125], ["N", 0.9956, 0.8231, 0.0152], ["N", 0.0001, 0.3309, 0.0129], ["Ga", 0.1661, 0.6655, 0.0548], ["Ga", 0.3304, 0.9997, 0.0556], ["Ga", 0.1667, 0.166, 0.0546], ["Ga", 0.3326, 0.4989, 0.054], ["Ga", 0.499, 0.8305, 0.057], ["Ga", 0.5001, 0.3337, 0.0536], ["Ga", 0.6666, 0.6672, 0.0542], ["Ga", 0.8338, 0.9982, 0.0574], ["Ga", 0.6666, 0.1685, 0.0571], ["Ga", 0.8342, 0.4995, 0.0542], ["Ga", 0.9992, 0.8313, 0.0557], ["Ga", 0.0033, 0.3365, 0.0554], ["N", 0.0, 0.5, 0.0686], ["N", 0.1667, 0.8333, 0.0686], ["N", 0.0, 0.0, 0.0686], ["N", 0.1667, 0.3333, 0.0686], ["N", 0.3333, 0.6667, 0.0686], ["N", 0.3333, 0.1667, 0.0686], ["N", 0.5, 0.5, 0.0686], ["N", 0.6667, 0.8333, 0.0686], ["N", 0.5, 0.0, 0.0686], ["N", 0.6667, 0.3333, 0.0686], ["N", 0.8333, 0.6667, 0.0686], ["N", 0.8333, 0.1667, 0.0686], ["Ga", 0.0, 0.5, 0.11], ["Ga", 0.1667, 0.8333, 0.11], ["Ga", 0.0, 0.0, 0.11], ["Ga", 0.1667, 0.3333, 0.11], ["Ga", 0.3333, 0.6667, 0.11], ["Ga", 0.3333, 0.1667, 0.11], ["Ga", 0.5, 0.5, 0.11], ["Ga", 0.6667, 0.8333, 0.11], ["Ga", 0.5, 0.0, 0.11], ["Ga", 0.6667, 0.3333, 0.11], ["Ga", 0.8333, 0.6667, 0.11], ["Ga", 0.8333, 0.1667, 0.11], ["N", 0.1667, 0.6667, 0.1236], ["N", 0.3333, 1.0, 0.1236], ["N", 0.1667, 0.1667, 0.1236], ["N", 0.3333, 0.5, 0.1236], ["N", 0.5, 0.8333, 0.1236], ["N", 0.5, 0.3333, 0.1236], ["N", 0.6667, 0.6667, 0.1236], ["N", 0.8333, 1.0, 0.1236], ["N", 0.6667, 0.1667, 0.1236], ["N", 0.8333, 0.5, 0.1236], ["N", 0.0, 0.8333, 0.1236], ["N", 1.0, 0.3333, 0.1236], ["Ga", 0.1667, 0.6667, 0.1651], ["Ga", 0.3333, 1.0, 0.1651], ["Ga", 0.1667, 0.1667, 0.1651], ["Ga", 0.3333, 0.5, 0.1651], ["Ga", 0.5, 0.8333, 0.1651], ["Ga", 0.5, 0.3333, 0.1651], ["Ga", 0.6667, 0.6667, 0.1651], ["Ga", 0.8333, 1.0, 0.1651], ["Ga", 0.6667, 0.1667, 0.1651], ["Ga", 0.8333, 0.5, 0.1651], ["Ga", 0.0, 0.8333, 0.1651], ["Ga", 1.0, 0.3333, 0.1651], ["N", 0.0, 0.5, 0.1786], ["N", 0.1667, 0.8333, 0.1786], ["N", 0.0, 0.0, 0.1786], ["N", 0.1667, 0.3333, 0.1786], ["N", 0.3333, 0.6667, 0.1786], ["N", 0.3333, 0.1667, 0.1786], ["N", 0.5, 0.5, 0.1786], ["N", 0.6667, 0.8333, 0.1786], ["N", 0.5, 0.0, 0.1786], ["N", 0.6667, 0.3333, 0.1786], ["N", 0.8333, 0.6667, 0.1786], ["N", 0.8333, 0.1667, 0.1786], ["Ga", 0.0, 0.5, 0.2201], ["Ga", 0.1667, 0.8333, 0.2201], ["Ga", 0.0, 0.0, 0.2201], ["Ga", 0.1667, 0.3333, 0.2201], ["Ga", 0.3333, 0.6667, 0.2201], ["Ga", 0.3333, 0.1667, 0.2201], ["Ga", 0.5, 0.5, 0.2201], ["Ga", 0.6667, 0.8333, 0.2201], ["Ga", 0.5, 0.0, 0.2201], ["Ga", 0.6667, 0.3333, 0.2201], ["Ga", 0.8333, 0.6667, 0.2201], ["Ga", 0.8333, 0.1667, 0.2201], ["N", 0.1667, 0.6667, 0.2336], ["N", 0.3333, 1.0, 0.2336], ["N", 0.1667, 0.1667, 0.2336], ["N", 0.3333, 0.5, 0.2336], ["N", 0.5, 0.8333, 0.2336], ["N", 0.5, 0.3333, 0.2336], ["N", 0.6667, 0.6667, 0.2336], ["N", 0.8333, 1.0, 0.2336], ["N", 0.6667, 0.1667, 0.2336], ["N", 0.8333, 0.5, 0.2336], ["N", 0.0, 0.8333, 0.2336], ["N", 1.0, 0.3333, 0.2336], ["H", 0.3333, 1.0, 0.2552], ["H", 0.1667, 0.1667, 0.2552], ["H", 0.3333, 0.5, 0.2552], ["H", 0.5, 0.8333, 0.2552], ["H", 0.6667, 0.6667, 0.2552], ["H", 0.6667, 0.1667, 0.2552], ["H", 0.8333, 0.5, 0.2552], ["H", 0.0, 0.8333, 0.2552], ["H", 1.0, 0.3333, 0.2552], ["La", 0.8286, 0.9398, 0.6611], ["O", 0.2499, 0.1527, 0.8108], ["O", 0.9393, 0.9334, 0.9652], ["O", 0.4892, 0.3551, 0.7078], ["O", 0.3937, 0.4829, 0.9017], ["O", 0.1364, 0.2778, 0.9592], ["O", 0.8157, 0.0931, 0.691], ["La", 0.3191, 0.3824, 0.7889], ["La", 0.1623, 0.2734, 0.6413], ["La", 0.3001, 0.4146, 0.7082], ["La", 0.014, 0.5485, 0.804], ["O", 0.8558, 0.9974, 0.9148], ["La", 0.7818, 0.5971, 0.6722], ["O", 0.5637, 0.7223, 0.8605], ["O", 0.1831, 0.2488, 0.7424], ["O", 0.2079, 0.5311, 0.7877], ["O", 0.1782, 0.8012, 0.6321], ["La", 0.6422, 0.7068, 0.739], ["O", 0.0363, 0.6234, 0.7557], ["La", 0.5147, 0.3376, 0.9364], ["La", 0.003, 0.7898, 0.7334], ["O", 0.4879, 0.3017, 0.7704], ["O", 0.3569, 0.7922, 0.8359], ["O", 0.9858, 0.1562, 0.7929], ["Ga", 0.5652, 0.9744, 0.7559], ["O", 0.717, 0.0397, 0.7794], ["O", 0.13, 0.886, 0.9099], ["Ga", 0.7104, 0.5929, 0.8071], ["O", 0.6386, 0.8238, 0.6316], ["O", 0.3552, 0.7028, 0.9616], ["O", 0.9675, 0.5577, 0.6921], ["O", 0.5609, 0.0406, 0.9108], ["O", 0.7026, 0.3788, 0.6361], ["O", 0.35, 0.4317, 0.8375], ["O", 0.6598, 0.2502, 0.6902], ["O", 0.7698, 0.6026, 0.7246], ["O", 0.1808, 0.9582, 0.7633], ["La", 0.5796, 0.528, 0.8717], ["La", 0.3317, 0.9679, 0.8035], ["Ga", 0.3009, 0.6438, 0.7572], ["O", 0.3391, 0.0325, 0.8547], ["O", 0.1467, 0.8131, 0.9623], ["La", 0.1801, 0.6374, 0.6636], ["O", 0.1062, 0.3423, 0.8787], ["Ga", 0.5996, 0.3142, 0.8009], ["O", 0.7678, 0.4772, 0.7867], ["O", 0.4111, 0.8232, 0.773], ["O", 0.3503, 0.6367, 0.6341], ["O", 0.7747, 0.687, 0.9015], ["La", 0.824, 0.8951, 0.87], ["La", 0.6861, 0.365, 0.7359], ["O", 0.5144, 0.0419, 0.6394], ["La", 0.9794, 0.6486, 0.9314], ["La", 0.7698, 0.149, 0.9316], ["O", 0.585, 0.6281, 0.789], ["La", 0.4919, 0.2652, 0.661], ["O", 0.881, 0.3108, 0.8284], ["O", 0.5978, 0.6745, 0.6825], ["O", 0.4039, 0.5565, 0.7473], ["O", 0.6683, 0.9355, 0.9663], ["La", 0.5514, 0.0082, 0.69], ["O", 0.1012, 0.7941, 0.8153], ["O", 0.6679, 0.2851, 0.9598], ["Ga", 0.8311, 0.1428, 0.8113], ["O", 0.2248, 0.6074, 0.72], ["La", 0.7127, 0.7669, 0.9417], ["O", 0.8103, 0.6373, 0.9611], ["La", 0.0159, 0.9581, 0.802], ["O", 0.8144, 0.753, 0.8269], ["O", 0.0167, 0.4883, 0.6327], ["O", 0.497, 0.2876, 0.8884], ["La", 0.1537, 0.8137, 0.8641], ["O", 0.1294, 0.4016, 0.6753], ["Ga", 0.9598, 0.3625, 0.8657], ["O", 0.8825, 0.8892, 0.7542], ["O", 0.605, 0.8923, 0.7264], ["O", 0.8388, 0.717, 0.633], ["O", 0.4961, 0.5176, 0.959], ["O", 0.3266, 0.1464, 0.9579], ["La", 0.8696, 0.3091, 0.6674], ["O", 0.5678, 0.1474, 0.8137], ["La", 0.1634, 0.9615, 0.6598], ["La", 0.0963, 0.0576, 0.934], ["O", 0.6134, 0.4299, 0.8307], ["O", 0.3308, 0.9987, 0.6938], ["O", 0.9528, 0.8417, 0.6868], ["O", 0.7427, 0.0091, 0.839], ["O", 0.2248, 0.2013, 0.6795], ["La", 0.9232, 0.1279, 0.7432], ["O", 0.0529, 0.5564, 0.8559], ["O", 0.0255, 0.0263, 0.6317], ["O", 0.05, 0.9928, 0.8547], ["O", 0.9057, 0.3326, 0.7334], ["O", 0.0198, 0.4935, 0.958], ["La", 0.3275, 0.1351, 0.7334], ["O", 0.8108, 0.2868, 0.8908], ["O", 0.486, 0.4793, 0.6343], ["O", 0.3095, 0.1653, 0.6294], ["Ga", 0.0316, 0.5143, 0.7261], ["La", 0.2492, 0.4961, 0.9354], ["La", 0.2917, 0.5774, 0.8639], ["O", 0.2381, 0.6869, 0.9059], ["La", 0.3467, 0.8793, 0.9339], ["O", 0.5292, 0.102, 0.74], ["La", 0.5579, 0.807, 0.8169], ["La", 0.2588, 0.2046, 0.8576], ["O", 0.8926, 0.1714, 0.6328], ["La", 0.5832, 0.1522, 0.8661], ["Ga", 0.5172, 0.6515, 0.6476]]}, "structure_after_r2scan": {"lattice_angstrom": [[9.567, 5.524, 0.0], [-9.567, 5.524, 0.0], [0.0, 0.0, 47.205]], "sites_fractional": [["Ga", 0.0043, 0.5058, 0.5951], ["Ga", 0.1712, 0.8329, 0.594], ["Ga", 0.0019, 0.0031, 0.5935], ["Ga", 0.1679, 0.3384, 0.5799], ["Ga", 0.337, 0.6705, 0.5946], ["Ga", 0.3353, 0.1677, 0.5922], ["Ga", 0.5038, 0.4982, 0.5946], ["Ga", 0.6633, 0.834, 0.5926], ["Ga", 0.504, 0.01, 0.601], ["Ga", 0.6793, 0.345, 0.5974], ["Ga", 0.8374, 0.677, 0.5963], ["Ga", 0.8388, 0.1693, 0.5959], ["N", 0.1714, 0.6669, 0.5802], ["N", 0.3382, 0.0019, 0.5813], ["N", 0.1678, 0.1694, 0.5784], ["N", 0.3398, 0.5044, 0.5798], ["N", 0.4985, 0.8413, 0.5816], ["N", 0.5069, 0.3353, 0.5811], ["N", 0.6659, 0.6669, 0.5806], ["N", 0.8336, 0.0007, 0.5807], ["N", 0.6724, 0.173, 0.5833], ["N", 0.8404, 0.5108, 0.5816], ["N", 0.0063, 0.8392, 0.5807], ["N", 0.999, 0.3368, 0.5792], ["Ga", 0.167, 0.6666, 0.5395], ["Ga", 0.3351, 0.9991, 0.5402], ["Ga", 0.1666, 0.1626, 0.5373], ["Ga", 0.3394, 0.5058, 0.5379], ["Ga", 0.4996, 0.8363, 0.5403], ["Ga", 0.5024, 0.3341, 0.5398], ["Ga", 0.6677, 0.667, 0.5396], ["Ga", 0.8331, 0.0003, 0.5396], ["Ga", 0.6657, 0.1668, 0.5414], ["Ga", 0.8335, 0.5016, 0.5404], ["Ga", 0.0005, 0.833, 0.5397], ["Ga", 0.9943, 0.3335, 0.5379], ["N", 0.0, 0.5, 0.5258], ["N", 0.1667, 0.8333, 0.5258], ["N", 0.0, 0.0, 0.5258], ["N", 0.1667, 0.3333, 0.5258], ["N", 0.3333, 0.6667, 0.5258], ["N", 0.3333, 0.1667, 0.5258], ["N", 0.5, 0.5, 0.5258], ["N", 0.6667, 0.8333, 0.5258], ["N", 0.5, 0.0, 0.5258], ["N", 0.6667, 0.3333, 0.5258], ["N", 0.8333, 0.6667, 0.5258], ["N", 0.8333, 0.1667, 0.5258], ["Ga", 0.0, 0.5, 0.4843], ["Ga", 0.1667, 0.8333, 0.4843], ["Ga", 0.0, 0.0, 0.4843], ["Ga", 0.1667, 0.3333, 0.4843], ["Ga", 0.3333, 0.6667, 0.4843], ["Ga", 0.3333, 0.1667, 0.4843], ["Ga", 0.5, 0.5, 0.4843], ["Ga", 0.6667, 0.8333, 0.4843], ["Ga", 0.5, 0.0, 0.4843], ["Ga", 0.6667, 0.3333, 0.4843], ["Ga", 0.8333, 0.6667, 0.4843], ["Ga", 0.8333, 0.1667, 0.4843], ["N", 0.1667, 0.6667, 0.4708], ["N", 0.3333, 1.0, 0.4708], ["N", 0.1667, 0.1667, 0.4708], ["N", 0.3333, 0.5, 0.4708], ["N", 0.5, 0.8333, 0.4708], ["N", 0.5, 0.3333, 0.4708], ["N", 0.6667, 0.6667, 0.4708], ["N", 0.8333, 1.0, 0.4708], ["N", 0.6667, 0.1667, 0.4708], ["N", 0.8333, 0.5, 0.4708], ["N", 0.0, 0.8333, 0.4708], ["N", 1.0, 0.3333, 0.4708], ["Ga", 0.1667, 0.6667, 0.4293], ["Ga", 0.3333, 1.0, 0.4293], ["Ga", 0.1667, 0.1667, 0.4293], ["Ga", 0.3333, 0.5, 0.4293], ["Ga", 0.5, 0.8333, 0.4293], ["Ga", 0.5, 0.3333, 0.4293], ["Ga", 0.6667, 0.6667, 0.4293], ["Ga", 0.8333, 1.0, 0.4293], ["Ga", 0.6667, 0.1667, 0.4293], ["Ga", 0.8333, 0.5, 0.4293], ["Ga", 0.0, 0.8333, 0.4293], ["Ga", 1.0, 0.3333, 0.4293], ["N", 0.0, 0.5, 0.4158], ["N", 0.1667, 0.8333, 0.4158], ["N", 0.0, 0.0, 0.4158], ["N", 0.1667, 0.3333, 0.4158], ["N", 0.3333, 0.6667, 0.4158], ["N", 0.3333, 0.1667, 0.4158], ["N", 0.5, 0.5, 0.4158], ["N", 0.6667, 0.8333, 0.4158], ["N", 0.5, 0.0, 0.4158], ["N", 0.6667, 0.3333, 0.4158], ["N", 0.8333, 0.6667, 0.4158], ["N", 0.8333, 0.1667, 0.4158], ["Ga", 0.0, 0.5, 0.3743], ["Ga", 0.1667, 0.8333, 0.3743], ["Ga", 0.0, 0.0, 0.3743], ["Ga", 0.1667, 0.3333, 0.3743], ["Ga", 0.3333, 0.6667, 0.3743], ["Ga", 0.3333, 0.1667, 0.3743], ["Ga", 0.5, 0.5, 0.3743], ["Ga", 0.6667, 0.8333, 0.3743], ["Ga", 0.5, 0.0, 0.3743], ["Ga", 0.6667, 0.3333, 0.3743], ["Ga", 0.8333, 0.6667, 0.3743], ["Ga", 0.8333, 0.1667, 0.3743], ["N", 0.1667, 0.6667, 0.3607], ["N", 0.3333, 1.0, 0.3607], ["N", 0.1667, 0.1667, 0.3607], ["N", 0.3333, 0.5, 0.3607], ["N", 0.5, 0.8333, 0.3607], ["N", 0.5, 0.3333, 0.3607], ["N", 0.6667, 0.6667, 0.3607], ["N", 0.8333, 1.0, 0.3607], ["N", 0.6667, 0.1667, 0.3607], ["N", 0.8333, 0.5, 0.3607], ["N", 0.0, 0.8333, 0.3607], ["N", 1.0, 0.3333, 0.3607], ["H", 0.3333, 1.0, 0.3391], ["H", 0.1667, 0.1667, 0.3391], ["H", 0.3333, 0.5, 0.3391], ["H", 0.5, 0.8333, 0.3391], ["H", 0.6667, 0.6667, 0.3391], ["H", 0.6667, 0.1667, 0.3391], ["H", 0.8333, 0.5, 0.3391], ["H", 0.0, 0.8333, 0.3391], ["H", 1.0, 0.3333, 0.3391], ["Ga", 0.9963, 0.4936, 0.9965], ["Ga", 0.1595, 0.8226, 0.0004], ["Ga", 0.9916, 0.9875, 0.0024], ["Ga", 0.1577, 0.3199, 0.9973], ["Ga", 0.3317, 0.6705, 0.9987], ["Ga", 0.3288, 0.1577, 0.9972], ["Ga", 0.4948, 0.5045, 0.9984], ["Ga", 0.6676, 0.8517, 0.0057], ["Ga", 0.514, 0.9995, 0.0027], ["Ga", 0.668, 0.3314, 0.9991], ["Ga", 0.8303, 0.6638, 0.9998], ["Ga", 0.8174, 0.1488, 0.0026], ["N", 0.1613, 0.6572, 0.0135], ["N", 0.337, 0.9944, 0.0113], ["N", 0.1641, 0.1577, 0.0127], ["N", 0.3236, 0.4954, 0.0117], ["N", 0.4931, 0.8283, 0.0165], ["N", 0.4967, 0.333, 0.011], ["N", 0.6638, 0.6742, 0.0125], ["N", 0.8388, 0.0015, 0.018], ["N", 0.6652, 0.1701, 0.0161], ["N", 0.8323, 0.4974, 0.0129], ["N", 0.9968, 0.8255, 0.0151], ["N", 0.991, 0.3229, 0.0113], ["Ga", 0.1656, 0.6646, 0.0544], ["Ga", 0.3334, 0.9995, 0.0541], ["Ga", 0.1669, 0.1663, 0.0542], ["Ga", 0.3314, 0.4994, 0.0536], ["Ga", 0.4976, 0.8319, 0.0568], ["Ga", 0.4996, 0.3332, 0.0535], ["Ga", 0.6665, 0.6669, 0.0546], ["Ga", 0.8351, 0.0011, 0.0577], ["Ga", 0.6668, 0.1679, 0.0565], ["Ga", 0.8342, 0.4997, 0.0542], ["Ga", 0.9994, 0.8319, 0.0555], ["Ga", 0.9994, 0.3329, 0.0537], ["N", 0.0, 0.5, 0.0686], ["N", 0.1667, 0.8333, 0.0686], ["N", 0.0, 0.0, 0.0686], ["N", 0.1667, 0.3333, 0.0686], ["N", 0.3333, 0.6667, 0.0686], ["N", 0.3333, 0.1667, 0.0686], ["N", 0.5, 0.5, 0.0686], ["N", 0.6667, 0.8333, 0.0686], ["N", 0.5, 0.0, 0.0686], ["N", 0.6667, 0.3333, 0.0686], ["N", 0.8333, 0.6667, 0.0686], ["N", 0.8333, 0.1667, 0.0686], ["Ga", 0.0, 0.5, 0.11], ["Ga", 0.1667, 0.8333, 0.11], ["Ga", 0.0, 0.0, 0.11], ["Ga", 0.1667, 0.3333, 0.11], ["Ga", 0.3333, 0.6667, 0.11], ["Ga", 0.3333, 0.1667, 0.11], ["Ga", 0.5, 0.5, 0.11], ["Ga", 0.6667, 0.8333, 0.11], ["Ga", 0.5, 0.0, 0.11], ["Ga", 0.6667, 0.3333, 0.11], ["Ga", 0.8333, 0.6667, 0.11], ["Ga", 0.8333, 0.1667, 0.11], ["N", 0.1667, 0.6667, 0.1236], ["N", 0.3333, 1.0, 0.1236], ["N", 0.1667, 0.1667, 0.1236], ["N", 0.3333, 0.5, 0.1236], ["N", 0.5, 0.8333, 0.1236], ["N", 0.5, 0.3333, 0.1236], ["N", 0.6667, 0.6667, 0.1236], ["N", 0.8333, 1.0, 0.1236], ["N", 0.6667, 0.1667, 0.1236], ["N", 0.8333, 0.5, 0.1236], ["N", 0.0, 0.8333, 0.1236], ["N", 1.0, 0.3333, 0.1236], ["Ga", 0.1667, 0.6667, 0.1651], ["Ga", 0.3333, 1.0, 0.1651], ["Ga", 0.1667, 0.1667, 0.1651], ["Ga", 0.3333, 0.5, 0.1651], ["Ga", 0.5, 0.8333, 0.1651], ["Ga", 0.5, 0.3333, 0.1651], ["Ga", 0.6667, 0.6667, 0.1651], ["Ga", 0.8333, 1.0, 0.1651], ["Ga", 0.6667, 0.1667, 0.1651], ["Ga", 0.8333, 0.5, 0.1651], ["Ga", 0.0, 0.8333, 0.1651], ["Ga", 1.0, 0.3333, 0.1651], ["N", 0.0, 0.5, 0.1786], ["N", 0.1667, 0.8333, 0.1786], ["N", 0.0, 0.0, 0.1786], ["N", 0.1667, 0.3333, 0.1786], ["N", 0.3333, 0.6667, 0.1786], ["N", 0.3333, 0.1667, 0.1786], ["N", 0.5, 0.5, 0.1786], ["N", 0.6667, 0.8333, 0.1786], ["N", 0.5, 0.0, 0.1786], ["N", 0.6667, 0.3333, 0.1786], ["N", 0.8333, 0.6667, 0.1786], ["N", 0.8333, 0.1667, 0.1786], ["Ga", 0.0, 0.5, 0.2201], ["Ga", 0.1667, 0.8333, 0.2201], ["Ga", 0.0, 0.0, 0.2201], ["Ga", 0.1667, 0.3333, 0.2201], ["Ga", 0.3333, 0.6667, 0.2201], ["Ga", 0.3333, 0.1667, 0.2201], ["Ga", 0.5, 0.5, 0.2201], ["Ga", 0.6667, 0.8333, 0.2201], ["Ga", 0.5, 0.0, 0.2201], ["Ga", 0.6667, 0.3333, 0.2201], ["Ga", 0.8333, 0.6667, 0.2201], ["Ga", 0.8333, 0.1667, 0.2201], ["N", 0.1667, 0.6667, 0.2336], ["N", 0.3333, 1.0, 0.2336], ["N", 0.1667, 0.1667, 0.2336], ["N", 0.3333, 0.5, 0.2336], ["N", 0.5, 0.8333, 0.2336], ["N", 0.5, 0.3333, 0.2336], ["N", 0.6667, 0.6667, 0.2336], ["N", 0.8333, 1.0, 0.2336], ["N", 0.6667, 0.1667, 0.2336], ["N", 0.8333, 0.5, 0.2336], ["N", 0.0, 0.8333, 0.2336], ["N", 1.0, 0.3333, 0.2336], ["H", 0.3333, 1.0, 0.2552], ["H", 0.1667, 0.1667, 0.2552], ["H", 0.3333, 0.5, 0.2552], ["H", 0.5, 0.8333, 0.2552], ["H", 0.6667, 0.6667, 0.2552], ["H", 0.6667, 0.1667, 0.2552], ["H", 0.8333, 0.5, 0.2552], ["H", 0.0, 0.8333, 0.2552], ["H", 1.0, 0.3333, 0.2552], ["La", 0.8225, 0.9586, 0.6606], ["O", 0.2213, 0.1589, 0.8115], ["O", 0.9233, 0.9402, 0.9661], ["O", 0.496, 0.3813, 0.7071], ["O", 0.385, 0.5379, 0.9006], ["O", 0.141, 0.2896, 0.9586], ["O", 0.8189, 0.1122, 0.6911], ["La", 0.2596, 0.3754, 0.789], ["La", 0.1604, 0.2919, 0.6434], ["La", 0.3161, 0.4505, 0.7092], ["La", 0.9932, 0.5699, 0.8045], ["O", 0.8307, 0.0082, 0.9166], ["La", 0.774, 0.6168, 0.6742], ["O", 0.5526, 0.7503, 0.8587], ["O", 0.1776, 0.2746, 0.7405], ["O", 0.1844, 0.5561, 0.7868], ["O", 0.1741, 0.811, 0.6323], ["La", 0.6446, 0.7377, 0.7419], ["O", 0.9971, 0.6269, 0.7551], ["La", 0.506, 0.3392, 0.9382], ["La", 0.0017, 0.8139, 0.7334], ["O", 0.4649, 0.315, 0.7695], ["O", 0.3432, 0.8201, 0.8354], ["O", 0.0008, 0.2026, 0.7907], ["Ga", 0.5658, 0.0062, 0.7567], ["O", 0.7238, 0.0859, 0.7784], ["O", 0.1, 0.8956, 0.9117], ["Ga", 0.6973, 0.6053, 0.8117], ["O", 0.6357, 0.8265, 0.631], ["O", 0.3624, 0.7234, 0.9611], ["O", 0.9655, 0.58, 0.6912], ["O", 0.5458, 0.0727, 0.9114], ["O", 0.701, 0.3835, 0.6357], ["O", 0.2975, 0.4398, 0.8376], ["O", 0.6521, 0.2638, 0.6903], ["O", 0.7627, 0.6283, 0.7249], ["O", 0.1748, 0.9819, 0.7627], ["La", 0.5616, 0.5506, 0.8724], ["La", 0.3129, 0.9847, 0.8036], ["Ga", 0.2989, 0.6685, 0.7586], ["O", 0.3176, 0.0521, 0.8566], ["O", 0.1315, 0.8034, 0.9627], ["La", 0.1789, 0.6526, 0.6642], ["O", 0.0793, 0.3821, 0.8884], ["Ga", 0.5674, 0.3254, 0.8009], ["O", 0.7437, 0.4864, 0.79], ["O", 0.411, 0.8513, 0.7733], ["O", 0.3424, 0.6397, 0.6336], ["O", 0.7451, 0.6939, 0.9052], ["La", 0.8061, 0.9021, 0.8716], ["La", 0.6808, 0.3881, 0.737], ["O", 0.5092, 0.0398, 0.6395], ["La", 0.9659, 0.6516, 0.9306], ["La", 0.7629, 0.1826, 0.9299], ["O", 0.6338, 0.7048, 0.792], ["La", 0.4908, 0.2858, 0.661], ["O", 0.8764, 0.3291, 0.8305], ["O", 0.5691, 0.6796, 0.684], ["O", 0.4018, 0.5796, 0.7516], ["O", 0.6763, 0.0043, 0.9755], ["La", 0.5394, 0.0233, 0.6912], ["O", 0.0767, 0.8168, 0.8139], ["O", 0.6647, 0.2934, 0.9609], ["Ga", 0.8424, 0.1753, 0.8099], ["O", 0.2195, 0.633, 0.7218], ["La", 0.6933, 0.7662, 0.944], ["O", 0.802, 0.6426, 0.9615], ["La", 0.9911, 0.9767, 0.8027], ["O", 0.8019, 0.7178, 0.8407], ["O", 0.0231, 0.494, 0.6328], ["O", 0.4666, 0.3095, 0.89], ["La", 0.1183, 0.8348, 0.8639], ["O", 0.1341, 0.4213, 0.6776], ["Ga", 0.9432, 0.3953, 0.868], ["O", 0.8834, 0.9198, 0.7541], ["O", 0.6095, 0.923, 0.7277], ["O", 0.8391, 0.7251, 0.6331], ["O", 0.4972, 0.5236, 0.9597], ["O", 0.3179, 0.14, 0.9577], ["La", 0.8645, 0.3255, 0.6687], ["O", 0.5484, 0.1639, 0.815], ["La", 0.1574, 0.9732, 0.6597], ["La", 0.0716, 0.0697, 0.9332], ["O", 0.5573, 0.4328, 0.8299], ["O", 0.3113, 0.9939, 0.695], ["O", 0.9431, 0.8614, 0.6866], ["O", 0.7792, 0.0173, 0.8322], ["O", 0.2323, 0.2216, 0.68], ["La", 0.9182, 0.1521, 0.7401], ["O", 0.035, 0.5833, 0.8559], ["O", 0.0221, 0.0414, 0.6318], ["O", 0.0343, 0.0095, 0.8575], ["O", 0.8959, 0.352, 0.7298], ["O", 0.0019, 0.4886, 0.9575], ["La", 0.3182, 0.1551, 0.7324], ["O", 0.7862, 0.3285, 0.8911], ["O", 0.4876, 0.4907, 0.6344], ["O", 0.3069, 0.174, 0.6296], ["Ga", 0.0256, 0.5353, 0.726], ["La", 0.2229, 0.5074, 0.9334], ["La", 0.2777, 0.6116, 0.8634], ["O", 0.2098, 0.705, 0.907], ["La", 0.3276, 0.8986, 0.9337], ["O", 0.5222, 0.1257, 0.7397], ["La", 0.5516, 0.8443, 0.8165], ["La", 0.2418, 0.2238, 0.8579], ["O", 0.8836, 0.1815, 0.6335], ["La", 0.5556, 0.1813, 0.8668], ["Ga", 0.5093, 0.66, 0.6476]]}, "definitions": "The barrier for holes is the channel's valence edge less the insulator's, and that for electrons is the insulator's conduction edge less the channel's. By our own rule, the glass's valence edge passes over one filled level for every 20 anions, which in oxides usually puts it 0.2 to 0.7 eV under the highest, and with nitrogen can put it further. Its conduction edge passes over up to as many empty levels that are spread over fewer than ten atoms.", "run_times": ["r²SCAN and HSE06 on the channel's crystal (4 atoms): 11 s on 16 vCPUs (Intel Xeon).", "melt, quench and vibrations of the glass with PET-MAD, 6 runs (100 atoms): 1,781 to 2,441 s each on 4 vCPUs (AMD EPYC).", "r²SCAN relaxation of the glass in the DFT code, 6 runs (100 atoms): 227 to 1,000 s each on 16 vCPUs (AMD EPYC, Intel Xeon).", "levels of the glass in the DFT code, once with HSE06 and twice with dielectric-dependent PBE0, 6 runs (100 atoms): 299 to 609 s each on 16 vCPUs (AMD EPYC).", "melt and quench of the insulator on the channel with PET-MAD, 10 runs (277 atoms): 697 to 1,964 s each on 16 vCPUs (AMD EPYC, Intel Xeon).", "r²SCAN relaxation of the stack in the DFT code, 10 runs (367 atoms): 498 to 1,715 s each on 16 vCPUs (AMD EPYC, Intel Xeon)."]}